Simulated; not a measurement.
{"formula": "Ba3Zn2Sn3", "space_group": "Cmcm", "property": "orbital make-up of the electronic states", "method": {"name": "r²SCAN, with Löwdin's projections of the states", "program": "our DFT code", "known_error": "In our tests on 61 crystals, our DFT code and VASP agreed within 0.05 eV on a centre and 1 point on a share nine times in ten, but another choice of orbitals often changes a share by 10 to 60% of itself, and typically moves a centre by 0.1 eV, or by 0.3 for an early metal's d and 0.7 for a metal's p."}, "notes": ["Our DFT code projects the states on free atoms' orbitals, made orthogonal by Löwdin's method, and our own script averages over energy, so counts and shares are approximate.", "A shell's centre is the mean energy of the middle 80% of its filled states, over all its element's atoms, and its marks are the means around their 10% and 90% points. Its count includes its share of the bonds, so a formally empty shell has one too.", "In our tests against measurement (in arXiv:1505.05245 and arXiv:2007.11150), r²SCAN put the d states of Zn and Cd 1.6 to 3.2 eV too high.", "Energies are from the Fermi level, and states are counted down to −17 eV. A shell may have gaps between its marks, so its centre is a mean and needn't be a level. Weight in a distant band can pull a mark far out, and the centre too.", "Densities of states are of both spins, and are converged to about 5%, except beside narrow peaks and in dips. Those at the Fermi level are averaged over about 0.1 eV, so beside a steep edge they take in its tail.", "The rest of the states lies in shells that aren't named, such as most elements' outer s, or in no orbital, as between the atoms. Most metals' empty p shells aren't projected on, so their neighbours' counts and shares take in part of that weight.", "The empty d shell of Ba is projected on for the shares, and not for the counts.", "The d shell of Ba is wide enough to take in part of the neighbours' states, so its weight at the Fermi level can be too high.", "These states are calculated without spin–orbit coupling, which would split Ba 5p and Sn 5p."], "structure": {"cell": {"a": 5.161, "b": 11.826, "c": 16.581}, "sites": [["Ba", "4c", 0, 0.1158, 0.25], ["Ba", "8f", 0, 0.4019, 0.1084], ["Zn", "8f", 0, 0.2918, 0.5944], ["Sn", "4c", 0, 0.8099, 0.25], ["Sn", "8f", 0, 0.1185, 0.033]], "relaxed_in": "r²SCAN", "starting_structure": "a guess, made by putting other elements into a known structure and scaling its cell"}, "values": {"filled_shells": {"Ba 5p": {"electrons_per_atom": 6.0, "centre_eV": -14.29, "lower_mark_eV": -14.5, "upper_mark_eV": -14.0}, "Zn 3d": {"electrons_per_atom": 10.0, "centre_eV": -7.61, "lower_mark_eV": -7.9, "upper_mark_eV": -7.4}, "Sn 5s": {"electrons_per_atom": 1.7, "centre_eV": -7.33, "lower_mark_eV": -8.8, "upper_mark_eV": -4.3}, "Sn 5p": {"electrons_per_atom": 3.9, "centre_eV": -2.06, "lower_mark_eV": -5.5, "upper_mark_eV": -0.9}}, "states_at_the_fermi_level_per_eV_per_atom": 0.031, "mean_states_per_eV_per_atom_in_ranges_from_the_fermi_level": {"−1.5 to 0 eV": 0.5, "−0.3 to 0 eV": 0.025, "0 to 0.3 eV": 0.18, "0 to 1.5 eV": 0.68}, "shares_at_the_fermi_level_percent": {"Ba 5d": 37, "Sn 5p": 32, "Sn 5s": 5, "the rest": 25}, "states_at_the_fermi_level_per_eV_per_atom_of_its_element": {"Ba 5d": 0.031, "Zn 3d": 0.0, "Sn 5s": 0.004, "Sn 5p": 0.027}}, "ground_state": {"method": "r²SCAN", "program": "our DFT code", "energy_above_hull_meV_per_atom": 59, "magnetic_order": "none"}, "notes_on_the_results": {"notes": ["Within 1.5 eV of the Fermi level the density of states, per eV and atom and averaged over about 0.1 eV, is highest (0.96) at −1.15 eV. It stays above half of that from −2.23 to −0.68 eV, which reaches beyond those 1.5 eV. Within 1.5 eV of the Fermi level it is lowest (0.020) at −0.10 eV."]}, "run_times": {"this_property": ["Our DFT code, r²SCAN single point with density of states, 2 runs (16 atoms, 192 k-points, 784-point k-mesh for the density of states): 2.2 to 2.7 min each on 16 vCPUs (Intel Xeon).", "Of these, the runs added for the analysis of the shells (methods run: r²SCAN) used 35 vCPU-minutes.", "Of these, the runs added for the analysis of the Fermi level (methods run: r²SCAN) used 43 vCPU-minutes.", "A calculation may also rest on runs that weren't added for it."]}}